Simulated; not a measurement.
{"formula": "MoFe2Pt8", "space_group": "C2/m", "property": "magnetic ground state among collinear orders", "method": {"name": "r²SCAN", "program": "dft", "known_error": "On metals of V to Ni other than oxides and halides in our tests, it told rightly whether a magnet has a net moment or is an antiferromagnet in 82 of 96, made strong magnets' net moments 14% too large on average, and gave moments to 13 of 22 that have no magnetic order. Its competing phases and elements may have used any of our builds. Put on one zero, their energies agreed within 0.13 meV per atom in nine of ten, but about one magnetic run in fifty ended in another state."}, "notes": ["The moments are spins alone, and a site's is that within a sphere whose radius is about 0.4 of its atom's shortest bond.", "A label such as Pt1 counts that element's sites, in the structure's order.", "The values with spin–orbit coupling rest on a further run, with no atom moved and the spins started along c. All the others leave it out.", "Moments that are too large can reverse the polarisation's sign, as they do in iron.", "r²SCAN puts the magnetic metals Cr, Fe and Co too low in energy beside many of their compounds, so one that has been made can seem unstable, most of all where that element is among its competing phases.", "In our tests r²SCAN made most magnetic metals' net moments too large, a few by over half. A weak moment can be several times too large, and even a large one may not be real."], "caution": "Some of these results are doubtful; see the notes after them.", "values": {"magnetic_order": "ferromagnetic", "kind_of_order_is_decided_in_this_method": true, "net_moment_μB_per_formula_unit": 8.22, "magnetisation_T": 0.59, "site_moments_μB": {"Mo": -0.06, "Fe": 3.45, "Pt1": 0.29, "Pt2": 0.21, "Pt3": 0.18, "Pt4": 0.13}, "spin_polarisation_at_fermi_level_percent": -11, "with_spin_orbit": {"sizes_of_spin_moments_μB": {"Fe": 3.44, "Pt": {"from": 0.12, "to": 0.28}}, "net_spin_moment_μB_per_formula_unit": 8.09}, "without_it_on_the_same_k_points": {"sizes_of_spin_moments_μB": {"Fe": 3.45, "Pt": {"from": 0.12, "to": 0.29}}, "net_spin_moment_μB_per_formula_unit": 8.18}, "list_of_orders": [{"order": "parallel spins", "energy_meV_per_magnetic_atom": 0}, {"order": "spins opposed in none of the Fe–Fe pairs at 2.92 Å, none at 4.71 Å and half at 5.91 Å", "energy_meV_per_magnetic_atom": 12.3}, {"order": "spins opposed in none of the Fe–Fe pairs at 2.92 Å, none at 4.71 Å and all at 5.91 Å", "energy_meV_per_magnetic_atom": 26}, {"order": "spins opposed in none of the Fe–Fe pairs at 2.92 Å, all at 4.71 Å and none at 5.91 Å", "energy_meV_per_magnetic_atom": 32}, {"order": "spins opposed in all of the Fe–Fe pairs at 2.92 Å, none at 4.71 Å and all at 5.91 Å", "energy_meV_per_magnetic_atom": 54}]}, "structure": {"cell": {"a": 13.999, "b": 3.918, "c": 6.231, "beta": 106.98}, "sites": [["Mo", "2a", 0, 0, 0], ["Fe", "4i", 0.2792, 0, 0.3569], ["Pt", "4i", 0.1023, 0, 0.4502], ["Pt", "4i", 0.1814, 0, 0.9155], ["Pt", "4i", 0.3613, 0, 0.8135], ["Pt", "4i", 0.4561, 0, 0.2714]], "relaxed_in": "r²SCAN", "starting_structure": "a calculated one from the Alexandria database"}, "ground_state": {"method": "r²SCAN", "program": "dft", "energy_above_hull_meV_per_atom": 51}, "notes_on_the_results": {"notes": ["By their coarse meshes of k-points, the list's energies can be several meV off.", "The polarisation is averaged over about 0.1 eV, and is negative since it favours the minority spin.", "This is the lowest state found from 14 collinear starts. The list's distances and energies, per Fe, are from rougher runs with fewer k-points, on the structure relaxed from parallel spins. With the two compared states relaxed and with the full k-points, the best other state of short period (spins opposed in none of the pairs at 2.92 Å, none at 4.71 Å and all at 5.91 Å) lies 27 meV per Fe higher. An order that turns over less often, as with two layers up and two down, or unevenly, as with one spin in four, lies closer to parallel spins, at +12.5 meV per Fe with the full k-points, but isn't counted as the best other state. The list leaves out further states, from +53 up."]}}